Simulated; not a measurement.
{"formula": "LiBaZr2F11", "space_group": "I4/m", "property": "electronic permittivity and Born charges", "method": {"name": "HSE06 perturbation theory, with the ions held, on the structure from r²SCAN", "program": "dft", "known_error": "In our tests of HSE06 on 19 crystals without moments, the electronic permittivity was typically 2% from the measured one, and at worst 35% too low."}, "notes": ["The indices and the reflectance, at normal incidence, hold well below the gap and above the vibrations, and the polarisability is by Clausius and Mossotti's relation. A single permittivity is a mean over directions, and the single index and the reflectance follow from the mean electronic permittivity. The principal indices are listed lowest first, and the birefringence is their spread.", "Tensors have x along a and y in the plane of a and b, and a Born tensor is that of the atom at its site's listed position, with a row for each direction of the field. An element's sites are numbered in the structure's order.", "The structure's stability wasn't tested in HSE06.", "The remaining notes are on the crystal's structure and ground state.", "The gap of a halide in r²SCAN is typically 25 to 35% too narrow, by our tests."], "values": {"electronic_permittivity": 2.42, "refractive_index": 1.56, "principal_refractive_indices": [1.544, 1.56, 1.56], "birefringence": 0.016, "reflectance_below_the_gap": 0.047, "electronic_polarisability_Å3_per_formula_unit": 14.4, "electronic_permittivity_tensor": [[2.44, 0, 0], [0, 2.44, 0], [0, 0, 2.39]], "born_charges_e": [{"site": "Li", "mean": 1.15, "tensor": [[1.08, -0.05, 0], [0.05, 1.08, 0], [0, 0, 1.29]]}, {"site": "Ba", "mean": 2.73, "tensor": [[2.6, -0.04, 0], [0.04, 2.6, 0], [0, 0, 2.98]]}, {"site": "Zr", "mean": 4.72, "tensor": [[5.03, 0.04, 0], [-0.05, 4.98, 0], [0, 0, 4.16]]}, {"site": "F1", "mean": -1.33, "tensor": [[-2.15, 0.88, 0], [0.91, -1.25, 0], [0, 0, -0.59]]}, {"site": "F2", "mean": -1.22, "tensor": [[-1.92, 0.2, 0], [0.21, -0.91, 0], [0, 0, -0.82]]}, {"site": "F3", "mean": -1.23, "tensor": [[-1.72, 0.33, -0.05], [0.34, -0.89, -0.11], [-0.06, -0.08, -1.08]]}, {"site": "F4", "mean": -1.16, "tensor": [[-0.97, -0.12, 0.39], [-0.14, -1.01, 0.17], [0.43, 0.11, -1.51]]}]}, "structure": {"cell": {"a": 8.182, "c": 11.259}, "sites": [["Li", "4d", 0, 0.5, 0.25], ["Ba", "4e", 0, 0, 0.1943], ["Zr", "8h", 0.2145, 0.3618, 0], ["F", "4c", 0, 0.5, 0], ["F", "8h", 0.118, 0.8116, 0], ["F", "16i", 0.0726, 0.2062, 0.3951], ["F", "16i", 0.1104, 0.3246, 0.1642]], "relaxed_in": "r²SCAN", "starting_structure": "a measured one from the Crystallography Open Database"}, "ground_state": {"method": "r²SCAN", "program": "dft", "energy_above_hull_meV_per_atom": 0, "magnetic_order": "none"}, "run_times": {"this_property": ["HSE06 single point (30 atoms, 2×2×2 k-mesh): 12 s on 16 vCPUs (Intel Xeon).", "HSE06 DFPT permittivity and Born charges with their ground state (30 atoms, 2×2×2 k-mesh, further k-points of its own for the field's response): 45 s on 16 vCPUs (Intel Xeon).", "Together these used 15 vCPU-minutes."]}}